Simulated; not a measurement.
{"material": "amorphous Sb₃₃Ge₁₄Te₅₃", "family": "selector and phase-change alloys", "design": {"base": "Te", "second": "Sb", "second_percent": 33, "third": "Ge", "third_percent": 14, "fourth": null, "fourth_percent": 0}, "nominal_atomic_percent": {"Ge": 14.0, "Sb": 33.0, "Te": 53.0}, "method": "One cell of this glass, which learned potentials quenched from the melt and DFT then relaxed. One cell's values scatter about the glass's. The melts were cooled under a load, which was chosen to bring six trial glasses near their measured densities. So fast a quench leaves more disorder than a real glass has, and the composition may really crystallise or unmix. VASP then calculated the cells in r²SCAN+rVV10 at one k-point, without spin. A learned potential proposes how the ions follow a strain or a field, and directions in which it slides are pinned. That can leave one cell's modulus a fifth too high. The moduli are Voigt's averages, an upper bound. Neighbours are counted within 0.4 Å of the sum of their covalent radii but not across four-membered rings, and their means are over the atoms. The mean bond length averages each kind of bond's median. The formation energy is from the elements' crystals and molecules, with no correction. The electrons' responses are plain r²SCAN's. The spectrum is of independent electrons on a finer mesh, with the empty bands raised by HSE06's shift. Tauc's line is fitted where α is 100,000 to 400,000 per cm. The index is at 1550 nm, from that spectrum alone. The index leaves out the defects' absorption, below the Tauc gap or under 0.25 eV in r²SCAN. A nearly gapless cell's index can be a fifth from the others'.", "check_against_measurements": {"summary": "Against measurements on chalcogenide films and glasses, this method's mean error, and its root-mean-square error in a change, were: density 3% low and 4% (32 cases, and 1 with no value); Young's modulus 14% low and 20% (32 cases); index 7% high and 11% (18 cases); dielectric constant κ 4% high and 24% (8 cases, and 2 with no value); Tauc gap 22% low and 29% (27 cases). Over amorphous materials of all sorts, they were 1% high and 2% for 50 bond lengths, and 1% high and 13% for 53 coordination numbers. Between like materials the Tauc gap did no better than predicting no change. There were too few cases to judge dielectric constant κ. No formation energy or thermal conductivity was compared.", "properties": {"density": {"bar": "met", "least_change_taken_as_resolved": "10%"}, "Young's modulus": {"bar": "missed, with an error in a change of 20%, against a bar of 13% and 44% for predicting no change", "least_change_taken_as_resolved": "22%"}, "refractive index": {"bar": "missed, with an error in a change of 11%, against a bar of 3.5% and 22% for predicting no change", "least_change_taken_as_resolved": "13%"}, "mean bond length": {"bar": "missed, with an error in a change of 2.7% among films, against a bar of 2% and 22% for predicting no change", "least_change_taken_as_resolved": "4%"}, "mean coordination number": {"bar": "missed, with an error in a change of 13% (15% among films), against a bar of 10% and 69% for predicting no change", "least_change_taken_as_resolved": "17%"}}, "failed": {"Tauc gap, between like materials": "an error in a change of 29%, against a bar of 9% and 24% for predicting no change"}}, "atoms_in_the_cell": {"Ge": 14, "Sb": 34, "Te": 54}, "density_g_per_cm3": 5.761, "youngs_modulus_gpa": 21.205, "mean_coordination": 2.765, "mean_bond_length_angstrom": 2.822, "formation_energy_ev_per_atom": 0.02, "refractive_index": 5.053, "tauc_gap_ev": 0.571, "bulk_modulus_gpa": 16.609, "shear_modulus_gpa": 8.237, "electronic_dielectric_constant": 19.132, "hse06_gap_between_levels_at_gamma_ev": 0.836, "failures": [], "structure_from_the_learned_potential": {"cubic_cell_side_angstrom": 14.905, "positions_angstrom": {"Ge": [[9.622, 4.707, 2.545], [4.363, 7.908, 12.017], [11.725, 2.909, 13.916], [10.482, 8.45, 4.894], [2.109, 5.795, 4.138], [1.57, 12.69, 9.322], [9.51, 3.9, 13.448], [14.629, 11.699, 2.63], [6.375, 6.028, 4.419], [3.762, 4.74, 9.668], [2.268, 9.228, 5.391], [9.247, 10.839, 7.61], [0.06, 9.256, 14.489], [9.915, 12.25, 14.086]], "Sb": [[0.817, 3.186, 0.15], [10.848, 4.281, 6.42], [2.609, 2.308, 2.417], [12.52, 2.492, 9.834], [4.529, 1.297, 5.207], [12.274, 9.264, 14.804], [9.271, 6.549, 13.41], [11.652, 5.112, 10.917], [6.558, 9.922, 4.412], [2.182, 14.03, 7.091], [1.995, 3.217, 8.314], [14.593, 0.347, 14.733], [13.215, 11.491, 11.277], [2.446, 5.809, 0.083], [8.891, 14.763, 11.516], [5.7, 1.781, 13.066], [10.818, 0.051, 6.617], [13.927, 6.096, 9.462], [2.232, 9.411, 11.137], [8.011, 14.084, 5.881], [7.388, 5.846, 10.812], [5.068, 7.649, 7.799], [10.462, 9.088, 9.283], [11.116, 11.878, 2.618], [6.792, 5.806, 0.049], [5.538, 11.96, 6.283], [13.432, 4.876, 13.438], [6.35, 2.177, 3.059], [13.356, 11.927, 6.644], [6.785, 13.19, 1.179], [1.865, 14.472, 12.97], [13.778, 4.16, 2.103], [7.206, 9.891, 13.318], [2.975, 12.501, 0.723]], "Te": [[4.407, 4.57, 2.185], [9.254, 11.722, 11.629], [2.874, 2.2, 12.607], [3.684, 11.942, 10.635], [13.576, 4.298, 7.311], [12.782, 13.575, 4.049], [0.055, 14.337, 10.763], [3.486, 10.201, 7.52], [3.892, 3.942, 6.057], [4.605, 12.443, 3.058], [4.885, 0.369, 0.587], [2.537, 6.957, 9.006], [1.107, 14.283, 2.126], [4.474, 5.197, 12.198], [14.841, 10.6, 8.96], [6.349, 8.635, 10.273], [14.304, 14.649, 7.063], [0.644, 3.318, 4.264], [8.808, 10.393, 0.738], [11.705, 2.123, 4.886], [6.116, 4.777, 8.405], [6.501, 1.142, 7.218], [0.607, 6.728, 1.991], [11.193, 12.431, 8.634], [7.116, 11.98, 8.643], [12.518, 12.319, 14.539], [12.165, 0.93, 12.294], [7.984, 3.084, 0.481], [12.155, 8.571, 7.104], [8.415, 0.083, 3.225], [9.599, 6.32, 8.978], [6.105, 14.744, 11.05], [11.606, 5.931, 4.208], [0.32, 3.992, 10.945], [0.473, 7.435, 5.733], [9.004, 14.698, 14.438], [11.698, 2.104, 1.471], [9.899, 1.799, 8.624], [5.529, 12.09, 13.649], [9.405, 11.294, 4.932], [3.197, 0.864, 9.096], [12.441, 8.758, 11.817], [4.124, 8.248, 3.873], [0.688, 11.262, 12.932], [12.661, 9.538, 2.992], [7.933, 7.041, 2.351], [1.778, 9.894, 1.479], [7.823, 7.865, 6.1], [8.354, 2.991, 11.352], [5.035, 8.327, 14.578], [1.175, 11.579, 4.901], [8.049, 3.823, 4.731], [11.549, 6.296, 0.367], [0.877, 7.28, 12.955]]}}, "structure_relaxed_by_dft": {"cubic_cell_side_angstrom": 15.143, "positions_angstrom": {"Ge": [[9.975, 4.74, 2.879], [4.304, 7.947, 12.263], [11.805, 2.646, 14.03], [10.875, 8.586, 5.004], [2.12, 5.935, 4.045], [1.698, 12.873, 9.601], [9.576, 3.745, 13.619], [14.694, 12.087, 2.716], [6.602, 6.308, 4.319], [3.824, 4.941, 9.819], [2.247, 9.458, 5.271], [9.444, 11.071, 7.648], [15.102, 9.479, 14.654], [10.233, 12.406, 14.063]], "Sb": [[0.913, 3.069, 0.219], [11.29, 4.558, 6.638], [2.767, 2.448, 2.415], [12.852, 2.415, 10.041], [4.875, 1.655, 5.693], [12.411, 9.535, 15.056], [9.575, 6.441, 13.558], [11.883, 4.951, 11.128], [6.554, 10.071, 4.338], [2.268, 14.226, 7.318], [1.997, 3.355, 8.598], [15.032, 0.358, 14.921], [13.544, 11.848, 11.509], [2.604, 6.013, 15.126], [8.707, 14.584, 11.523], [5.943, 1.516, 13.418], [11.164, 0.409, 6.686], [14.216, 6.06, 9.811], [2.099, 9.186, 11.268], [8.383, 14.535, 6.169], [7.587, 5.903, 11.0], [5.19, 7.878, 7.953], [10.592, 9.16, 9.201], [11.159, 12.043, 2.77], [7.237, 5.923, 0.169], [5.53, 12.04, 6.254], [13.491, 4.65, 13.571], [6.614, 2.413, 3.485], [13.557, 12.284, 6.738], [6.766, 13.275, 1.108], [2.192, 14.71, 13.21], [14.023, 3.938, 2.14], [7.44, 10.109, 13.431], [2.825, 12.481, 0.792]], "Te": [[4.333, 4.775, 2.058], [8.992, 11.68, 11.514], [3.211, 2.188, 12.863], [3.747, 11.75, 10.737], [14.022, 4.501, 7.44], [12.859, 13.812, 4.193], [0.352, 14.639, 11.067], [3.518, 10.382, 7.429], [4.177, 4.395, 6.155], [4.548, 12.539, 3.006], [4.903, 0.24, 0.638], [2.507, 7.157, 9.101], [1.08, 14.41, 2.147], [4.535, 5.315, 12.337], [15.004, 10.948, 9.187], [6.239, 8.794, 10.58], [14.635, 14.926, 7.275], [0.785, 3.385, 4.325], [9.0, 10.641, 0.61], [11.689, 2.495, 4.788], [6.17, 4.964, 8.562], [6.92, 1.371, 7.576], [0.503, 6.65, 1.861], [11.261, 12.799, 8.654], [7.118, 11.848, 8.63], [12.782, 12.455, 0.197], [12.307, 0.746, 12.302], [8.059, 3.242, 0.558], [12.547, 8.743, 7.228], [8.342, 0.207, 3.45], [9.55, 6.552, 8.911], [5.926, 14.751, 11.34], [11.955, 6.149, 4.28], [0.561, 3.945, 11.091], [0.549, 7.578, 5.74], [8.928, 14.848, 14.354], [12.048, 1.673, 1.258], [10.258, 2.141, 8.72], [5.495, 12.014, 14.019], [9.278, 11.512, 5.032], [3.325, 1.002, 9.195], [12.385, 9.287, 12.156], [4.143, 8.377, 3.806], [0.746, 11.47, 13.129], [12.729, 9.73, 3.241], [8.544, 7.137, 2.406], [1.464, 10.055, 1.621], [7.699, 8.112, 6.149], [8.297, 3.084, 11.442], [4.468, 8.357, 14.872], [1.17, 11.888, 4.985], [8.222, 4.2, 5.055], [11.852, 6.192, 0.254], [0.612, 7.37, 13.196]]}}, "run_times": ["melt and quench on a learned NEP in LAMMPS, and an anneal on PET-MAD-S 1.6, 6 runs (98 to 102 atoms): 602 to 907 s each on 4 vCPUs (Intel Xeon).", "r²SCAN+rVV10 relaxation in VASP, 5 runs (98 to 102 atoms): 674 to 1,070 s each on 16 vCPUs (AMD EPYC, Intel Xeon).", "r²SCAN response to a field in VASP, 2 runs (98 to 102 atoms): 2,096 to 3,749 s each on 16 vCPUs (AMD EPYC, Intel Xeon).", "r²SCAN+rVV10 elastic constants in VASP, 5 runs (98 to 102 atoms): 752 to 1,951 s each on 16 vCPUs (AMD EPYC, Intel Xeon).", "HSE06 levels in VASP, 3 runs (98 to 102 atoms): 157 to 206 s each on 16 vCPUs (Intel Xeon).", "r²SCAN optical spectrum in VASP, 3 runs (98 to 102 atoms): 474 to 526 s each on 16 vCPUs (Intel Xeon).", "r²SCAN response to a field in VASP, with no result: 54 s on 16 vCPUs (Intel Xeon).", "r²SCAN+rVV10 force constants in VASP (102 atoms): 922 s on 16 vCPUs (AMD EPYC)."]}